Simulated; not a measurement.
{"formula": "TiO2", "space_group": "Pnma", "property": "band gap", "method": {"name": "HSE06, without phonons or spin–orbit coupling, but for the values that name the coupling", "program": "dft"}, "notes": ["HSE06's band edges were sought on its k-mesh, at points where the ground state's bands lie at or near their edges, and where its own levels pointed to a narrower gap. So a place that symmetry doesn't fix is usually taken from those bands, and is only rough.", "Coordinates of k are in the reciprocal axes of the conventional cell.", "The remaining notes are on the crystal's structure and ground state.", "A crystal with this formula and space group has been made, but this one began from another, predicted structure, and needn't have the same arrangement of atoms."], "caution": "The crystal's structure or ground state is in some doubt; see the notes after the results.", "structure": {"cell": {"a": 9.693, "b": 3, "c": 9.441}, "sites": [["Ti", "4c", -0.0227, 0.25, 0.1516], ["Ti", "4c", 0.2966, 0.25, 0.8976], ["O", "4c", 0.1036, 0.25, 0.9753], ["O", "4c", 0.1414, 0.25, 0.4873], ["O", "4c", 0.3063, 0.25, 0.2774], ["O", "4c", 0.4365, 0.25, 0.7428]], "relaxed_in": "r²SCAN", "starting_structure": "a calculated one from the Materials Project"}, "values": {"band_gap_eV": 4.42, "gap_type": "indirect, but nearly direct", "valence_top_at": "near k = (0.33, 0.1, 0)", "conduction_bottom_at": "Γ", "least_direct_gap_eV": 4.45, "least_direct_gap_at": "near k = (0.44, 0, 0)", "band_gap_with_spin_orbit_eV": 4.41}, "measured": ["Measured on TiO2 (phase not stated): band gap 3.0 eV (298 K).", "Measured on TiO2 (anatase, I41/amd): band gap 3.3 eV (298 K, stated as direct).", "Measured on TiO2 (TiO2(B)): band gap 3.0 eV (n-type).", "Measured on TiO2 (anatase, I41/amd): smallest direct gap 3.98 eV (experiment quoted from earlier work).", "Measured on TiO2 (anatase, I41/amd): smallest direct gap 3.5 eV."], "ground_state": {"method": "r²SCAN", "program": "dft", "energy_above_hull_meV_per_atom": 88, "band_gap_eV": 3.21, "magnetic_order": "none"}, "notes_on_the_results": {"notes": ["The gap with spin–orbit coupling is HSE06's, less the 0.01 eV that the coupling takes from the gap in r²SCAN on this structure.", "The remaining notes are on the crystal's structure and ground state.", "The crystal's relaxation moved far from the starting structure.", "The crystal lies 88 meV per atom above another structure of this formula, a measured one (COD 7206075) in space group I4_1/amd."], "on_the_method": {"known_error": "In our tests on 35 oxides of early transition metals to which it gave over 4 eV, HSE06's gap was always wider than the measured one, mostly an edge of absorption, by 1.0 eV on average."}}, "run_times": {"this_property": ["HSE06 single point with band energies (24 atoms, 24 k-points, bands at 9 k-points): 24 s on 16 vCPUs (Intel Xeon).", "r²SCAN+SOC single point with band energies (24 atoms, 32 k-points, with a search for the band edges over many further k-points): 35 s on 16 vCPUs (Intel Xeon).", "Together these used 16 vCPU-minutes.", "Of these, the runs added for a study of the band edges with spin–orbit coupling (methods run: r²SCAN+SOC) used 9.3 vCPU-minutes.", "A calculation may also rest on runs that weren't added for it."]}}